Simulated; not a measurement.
{"formula": "ZnSb2O(PO4)2", "space_group": "P2_12_12_1", "property": "Bader charges", "method": {"name": "r²SCAN, with Bader's analysis of the density", "program": "our DFT code", "known_error": "In our tests on over 100 crystals, our DFT code's and VASP's mean charges of an element differed by 0.01 e in the median, and by about 0.3 e at most, in perchlorates, where our DFT code's match a calculation with all the electrons."}, "notes": ["Sites are numbered by element in the order of the structure's list, and are given only where an element's atoms differ by 0.05 e or more.", "A Bader charge is not an oxidation state: in a salt it's usually smaller, and in an alloy it also counts how the atoms share the space.", "Our own script averages the atoms' charges, and gives any maximum of the density on a bond between two like atoms of a non-metal or metalloid to those atoms.", "The values leave out spin–orbit coupling.", "The remaining notes are on the crystal's structure and ground state.", "The gap in r²SCAN is typically 20 to 30% too narrow, by our tests."], "caution": "The crystal's structure or ground state is in some doubt; see the notes after the results.", "values": {"mean_charges_e": {"Zn": 1.46, "Sb": 2.07, "P": 3.87, "O": -1.48}, "charges_of_unlike_sites_e": {"O1": -1.51, "O2": -1.52, "O3": -1.46, "O4": -1.53, "O5": -1.28, "O6": -1.5, "O7": -1.5, "O8": -1.52, "O9": -1.52}, "mean_basin_volumes_Å3": {"Zn": 9.7, "Sb": 21.3, "P": 2.8, "O": 15.6}}, "structure": {"cell": {"a": 6.509, "b": 6.843, "c": 18.479}, "sites": [["Zn", "4a", 0.0952, 0.0378, 0.0228], ["Sb", "4a", 0.0327, 0.6833, 0.1482], ["Sb", "4a", -0.0768, 0.455, 0.8318], ["P", "4a", 0.1161, 0.49, -0.0034], ["P", "4a", 0.0262, 0.9312, 0.8417], ["O", "4a", 0.0757, 0.7093, 0.8331], ["O", "4a", 0.1138, 0.3189, 0.0486], ["O", "4a", 0.1088, 0.6845, 0.0437], ["O", "4a", 0.0898, 0.0037, 0.9152], ["O", "4a", -0.1429, 0.4483, 0.3485], ["O", "4a", 0.2075, 0.4579, 0.6753], ["O", "4a", 0.0851, -0.0059, 0.5492], ["O", "4a", 0.3591, -0.0376, 0.2808], ["O", "4a", 0.3023, 0.5034, 0.9475]], "relaxed_in": "r²SCAN", "starting_structure": "a calculated one from the Materials Project"}, "ground_state": {"method": "r²SCAN", "program": "our DFT code", "energy_above_hull_meV_per_atom": 43, "magnetic_order": "none"}, "notes_on_the_results": {"notes": ["The basins leave out 4% of the cell, where the density is under 0.001 electrons per bohr³.", "The remaining notes are on the crystal's structure and ground state.", "The crystal's relaxation moved far from the starting structure."]}, "run_times": {"this_property": ["Our DFT code, r²SCAN single point with Bader charges (56 atoms, 50 k-points): 67 s on 16 vCPUs (AMD EPYC)."]}}